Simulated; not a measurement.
{"formula": "Zr8C4O3", "space_group": "C2/m", "property": "optical response and colour of a metal", "method": {"name": "r²SCAN", "program": "dft", "known_error": "In our tests on 21 metals, its reflectance near 633 nm missed the measured one by 4 percentage points in the median, but by 19 to 28 in copper, TiN and AuAl₂, and in an earlier test by 38 in VN."}, "notes": ["The spectrum is that of independent particles, without local fields or spin–orbit coupling. The free electrons' damping isn't calculated, but taken as 0.1 eV. The transitions between bands are smeared by 0.1 eV, and their lifetimes, which would smooth peaks and dips, are left out.", "A reflectance is a flat surface's at normal incidence, and the colour is that of its mirror reflection in daylight. They and ε are means over polarisations. The film is free-standing and has that mean ε, and the sunlight is AM1.5G. The sphere is far smaller than the wavelength, and a value for a range is a mean over photon energy.", "The lowest plasmon is taken as the first energy at which ε₁ rises through zero with an ε₂ under 2, or under 5 if that zero is sharp. The strongest peak of energy loss can lie far higher. Over 8 eV ε₁ often grazes zero, so the plasmon can be many eV wide, and another zero could have counted. Its energy hasn't been tested against measurement."], "structure": {"cell": {"a": 9.28, "b": 9.328, "c": 6.559, "beta": 134.75}, "sites": [["Zr", "4g", 0, 0.2428, 0], ["Zr", "4h", 0, 0.2594, 0.5], ["Zr", "4i", 0.2472, 0, 0.0016], ["Zr", "4i", 0.2476, 0, 0.4841], ["C", "2a", 0, 0, 0], ["C", "2d", 0, 0.5, 0.5], ["C", "4e", 0.25, 0.25, 0], ["O", "2c", 0, 0, 0.5], ["O", "4f", 0.25, 0.25, 0.5]], "relaxed_in": "r²SCAN", "starting_structure": "a calculated one from the Alexandria database"}, "values": {"unscreened_plasma_energy_of_free_electrons_eV": 3.34, "least_unscreened_plasma_energy_over_polarisations_eV": 2.83, "polarisation_of_plasmon_and_onset": "in the direction in which the crystal conducts best", "lowest_plasmon_eV": 16.6, "interband_onset_eV": null, "reflectance_percent": {"450 nm": 40, "550 nm": 58, "633 nm": 61, "650 nm": 61}, "permittivity_at_633_nm": {"ε1": -6.7, "ε2": 19}, "interband_ε2": {"0.5 eV": 83, "0.75 eV": 39, "1 eV": 30, "1.25 eV": 26, "1.5 eV": 23, "2 eV": 18, "3 eV": 7.6, "5 eV": 7.5}, "plasmonic_quality_−ε1/ε2_at_633_nm": 0.35, "colour_CIELAB": {"L*": 80, "a*": -2, "b*": 17, "C*": 17}, "sunlight_absorbed_by_an_opaque_piece_percent": 42, "daylight_through_a_10_nm_film_percent": 32, "width_of_hyperbolic_range_eV": 0.0, "absorption_of_a_small_sphere_in_water_um2_per_um3": {"400 to 700 nm": 24, "700 to 1350 nm": 5.7}, "mean_interband_ε2_from_800_to_2500_nm": 35}, "ground_state": {"method": "r²SCAN", "program": "dft", "energy_above_hull_meV_per_atom": 50, "magnetic_order": "none"}, "notes_on_the_results": {"notes": ["The free electrons' plasma energy is 3.34 eV (3.7 at 26° from a, 3.5 along b and 2.8 at 19° from c). The plasmon is given for light polarised in the direction in which the crystal conducts best. That polarisation's ε₁ first rises through zero at 2.93 eV, but with an ε₂ of 7.4 that is too damped to count as a plasmon. The lowest zero that is sharp, or has little loss, is the plasmon at 16.60 eV.", "For light polarised in the direction in which the crystal conducts best, the ε₂ of the transitions between bands is already over 1 at 0.3 eV, the lowest energy that is looked at, so no onset is given. A clear window, in which it stays under 1 just above the plasmon, is looked for only where the plasmon lies under 5 eV.", "At 633 nm, depending on the polarisation, the reflectance runs from 59 to 65%, a contrast of 6 points.", "The absorption of a small sphere of it in water has no strong, clear peak between 0.5 and 5 eV. The sphere's plasmon needs ε₁ near −3.5 and a small ε₂.", "From 7.09 eV to 7.97 eV, ε₁ is negative for one polarisation and positive for another, and that is the widest of several such stretches. But to count as hyperbolic it has to be larger in size than ε₂ in both, and no such range is 0.05 eV wide. Within that stretch it comes nearest at 7.76 eV, where ε is −0.78 + 5.7i at 3° from c and 0.56 + 6.1i along b."]}, "run_times": {"this_property": ["r²SCAN single point with independent-particle optics (15 atoms, 300 k-points, 104 empty bands): 53 min on 16 vCPUs (AMD EPYC)."]}}